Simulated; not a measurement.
{"formula": "SrAg2F8", "space_group": "I-4", "property": "relaxed structure and formation energy", "method": {"name": "r²SCAN", "program": "dft", "known_error": "On oxides and halides in our tests, it missed measured formation enthalpies by 0.07 eV per atom and volumes by 1% on average. Its competing phases and elements may have used any of our builds. Put on one zero, their energies agreed within 0.13 meV per atom in nine of ten, but about one magnetic run in fifty ended in another state."}, "notes": ["A learned potential took the relaxation's first steps, and DFT finished it. No distortion of lower symmetry was looked for, except any that an order of spins or orbitals brings, so the crystal may be unstable against one.", "The hull is built from a list of measured and predicted phases of these elements, in the same method. Most of those were relaxed by a learned potential and then loosely by DFT, which in a few left the potential's cell as it was.", "In our tests the cohesive energies of 22 transition metals missed by 0.4 eV per atom on average, and a compound carries its elements' errors in proportion.", "A label such as Sr1 counts that element's sites, in the structure's order.", "The formation energy is relative to fcc Ag, fcc Sr (ferromagnetic in r²SCAN, unlike the real metal; the moments lower that metal by about 8 meV per Sr atom) and F₂ molecules.", "In our tests on oxides and fluorides of Cu or Ag that is beyond divalent, the gap in r²SCAN was typically 45 to 65% narrower than HSE06's, which may itself be too wide."], "structure": {"cell": {"a": 9.477, "c": 7.019}, "sites": [["Ag", "8g", 0.1615, 0.2213, 0.618], ["Sr", "2a", 0, 0, 0], ["Sr", "2c", 0, 0.5, 0.25], ["F", "8g", 0.0217, 0.8359, 0.7089], ["F", "8g", 0.0435, 0.7674, 0.2894], ["F", "8g", 0.0939, 0.4021, 0.5458], ["F", "8g", 0.1557, 0.233, 0.014]], "relaxed_in": "r²SCAN", "before_relaxation": {"source": "a guess, made by putting other elements into another crystal's structure, and relaxing or resizing it with learned potentials", "space_group": "I-4", "cell": {"a": 9.47, "c": 7.14}, "sites": [["Ag", "8g", 0.159, 0.2191, 0.6207], ["Sr", "2a", 0, 0, 0], ["Sr", "2c", 0, 0.5, 0.25], ["F", "8g", 0.0234, 0.8355, 0.7147], ["F", "8g", 0.043, 0.7715, 0.2792], ["F", "8g", 0.0907, 0.3984, 0.5423], ["F", "8g", 0.1579, 0.2381, 0.0178]]}}, "values": {"formation_energy_eV_per_atom": -2.049, "energy_above_hull_meV_per_atom": 0, "cohesive_energy_eV_per_atom": 3.37, "band_gap_eV": 2.21, "gap_is_direct": true, "least_direct_gap_eV": 2.21, "density_g_per_cm3": 4.8, "volume_Å3_per_atom": 14.33, "magnetic_order": "none", "dimensions_of_bonding": 3, "is_polar": false, "nearest_neighbours_Å": {"Ag–F": 1.9, "Sr–F": 2.44}, "neighbours": {"Ag": "5 F (1 at 1.90, 3 at 1.93 and 1 at 2.78 Å) [AgF₄ square; 2 more F at 2.97 to 3.02 Å]", "Sr1": "12 F (4 at 2.58, 4 at 2.66 and 4 at 3.03 Å) [distorted SrF₁₂ cuboctahedron]", "Sr2": "8 F (4 at 2.44 and 4 at 2.58 Å) [4 more F at 3.37 Å]", "F1 and F3": "1 Ag at 1.90 to 1.93 Å and 1 Sr at 2.44 to 2.58 Å", "F2": "1 Ag at 1.93 Å and 2 Sr at 2.58 and 3.03 Å", "F4": "2 Ag at 1.93 and 2.78 Å and 1 Sr at 2.66 Å"}, "shortest_distances_of_other_pairs_Å": {"Ag–Sr": 3.73, "Ag–Ag": 3.93}, "lowest_mixture_of_other_formulas": [{"formula": "AgF3", "space_group": "R-3c", "share_of_atoms": 0.727, "formation_energy_eV_per_atom": -1.162, "structure_is_from": "our own calculations"}, {"formula": "SrF2", "space_group": "Fm-3m", "share_of_atoms": 0.273, "formation_energy_eV_per_atom": -4.24, "structure_is_from": "the Materials Project"}], "energy_above_that_mixture_meV_per_atom": -48}, "notes_on_the_results": {"notes": ["Through its 5 F, Ag shares a face with 1 Sr, and corners with 2 Ag (Ag–F–Ag 112°) and 3 Sr. Through its 12 F, Sr1 shares faces with 4 Ag, and corners with 4 Ag and 4 Sr. Through its 8 F, Sr2 shares corners with 8 Ag and 4 Sr.", "Another structure of this formula, one from Alexandria in space group I422, lies 2 meV per atom above the crystal, which counts as a tie, and its volume is about 12% larger.", "The relaxed crystal is itself among the listed phases, one built by analogy with a form of BaAu₂F₈.", "No moments survive from a start with parallel spins.", "The band gap is direct, at the zone-boundary point k = (0.5, 0.5, 0). Here k is in the reciprocal axes of the conventional cell."]}, "run_times": {"relaxation_and_ground_state": ["The learned potential PET-MAD, first guess at the structure, which DFT may not use (22 atoms): 16 s on 4 vCPUs (AMD EPYC).", "r²SCAN single point (22 atoms, 32 k-points, spin-polarised): 16 s on 4 vCPUs (AMD EPYC).", "r²SCAN single point (22 atoms, 160 k-points): 11 s on 16 vCPUs (AMD EPYC).", "r²SCAN relaxation (22 atoms, 32 k-points, 5 steps): 7 s on 16 vCPUs (AMD EPYC).", "r²SCAN single point with band energies, 2 runs (22 atoms, 32 k-points): 7 s (bands at 45 k-points) and 13 s (bands at 38 k-points) on 16 vCPUs (AMD EPYC).", "Together these used 12 vCPU-minutes."]}}